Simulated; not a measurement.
{"formula": "AlCrSnO6", "space_group": "P4_2nm", "property": "Bader charges", "method": {"name": "r²SCAN+U (U = 1 eV on Cr), with Bader's analysis of the density", "program": "our DFT code", "known_error": "In our tests on over 100 crystals, our DFT code's and VASP's mean charges of an element differed by 0.01 e in the median, and by about 0.3 e at most, in perchlorates, where our DFT code's match a calculation with all the electrons."}, "notes": ["A Bader charge is not an oxidation state: in a salt it's usually smaller, and in an alloy it also counts how the atoms share the space.", "Our own script averages the atoms' charges, and gives any maximum of the density on a bond between two like atoms of a non-metal or metalloid to those atoms.", "Electrons between the atoms, as in an electride, count as an atom's unless the density has a maximum there.", "The values leave out spin–orbit coupling.", "The remaining notes are on the crystal's structure and ground state.", "r²SCAN+U can choose the wrong magnetic order, or give one to a crystal that really has none."], "caution": "The crystal's structure or ground state is in some doubt; see the notes after the results.", "structure": {"cell": {"a": 4.502, "c": 8.921}, "sites": [["Al", "2a", 0, 0, 0], ["Cr", "2a", 0, 0, 0.3314], ["Sn", "2a", 0, 0, 0.6656], ["O", "4c", 0.1824, 0.1824, 0.1677], ["O", "4c", 0.2032, 0.2032, 0.4877], ["O", "4c", 0.2086, 0.2086, 0.8428]], "relaxed_in": "r²SCAN+U (U = 1 eV on Cr)", "starting_structure": "a calculated one from the Alexandria database"}, "values": {"mean_charges_e": {"Al": 2.6, "Cr": 2.23, "Sn": 2.61, "O": -1.24}, "mean_basin_volumes_Å3": {"Al": 3.2, "Cr": 6.4, "Sn": 9.6, "O": 11.9}}, "ground_state": {"method": "r²SCAN+U", "program": "our DFT code", "energy_above_hull_meV_per_atom": 117, "magnetic_order": "ferromagnetic", "kind_of_order_is_decided_in_this_method": false}, "notes_on_the_results": {"notes": ["The remaining notes are on the crystal's structure and ground state.", "The magnetic order is undecided, since the lowest states are too close to rank with confidence.", "The crystal comes out as a metal with its U, which suits insulators: a U favours moments, and an order of charges or orbitals that would open a gap can be missed."]}, "run_times": {"this_property": ["Our DFT code, r²SCAN+U single point with Bader charges (18 atoms, 512 k-points, spin-polarised): 44 s on 16 vCPUs (AMD EPYC)."]}}